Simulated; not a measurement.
{"formula": "BaHfF6", "space_group": "Cmme", "property": "vacancy", "of": {"defect": "Ba vacancy", "charge": 0}, "method": {"name": "r²SCAN supercell, relaxed in a fixed cell", "program": "dft", "known_error": "In 25 pure metals the vacancy's energy was 0.3 eV from the measured one on average and up to 1.1 eV off, and five vacancies other than O's in compounds with a gap were 0.2 to 1.1 eV too low; no alloy or metallic compound was checked, and of magnetic compounds only two oxides, whose O vacancies were 0.3 and 0.9 eV too high."}, "notes": ["It is in a supercell of 96 atoms that repeats every 10.9 Å.", "In the compound the chemical potential of Ba is at most its element's, and wherever it is lower, the vacancy costs less by as much.", "Only the neutral defect was calculated, though in a crystal with a gap a charged one may cost less.", "The values leave out spin–orbit coupling.", "The remaining notes are on the crystal's structure and ground state.", "The gap of a halide in r²SCAN is typically 25 to 35% too narrow, by our tests.", "With spin–orbit coupling a gap in r²SCAN is usually too narrow, so it needn't be nearer the real one than the gap without."], "caution": "Some of these results are doubtful; see the notes after them.", "structure": {"cell": {"a": 7.578, "b": 11.487, "c": 5.459}, "sites": [["Ba", "4g", 0, 0.25, 0.4375], ["Hf", "4a", 0.25, 0, 0], ["F", "8m", 0, 0.0656, 0.1571], ["F", "16o", 0.1922, 0.1259, 0.7525]], "relaxed_in": "r²SCAN", "starting_structure": "a calculated one from the Materials Project"}, "values": {"formation_energy_with_its_atom_put_in_its_element_eV": 14.66, "the_same_with_no_atom_moved_eV": 15.85, "element_as": "bcc Ba (space group Im-3m)", "change_of_net_moment_muB": 2.0}, "ground_state": {"method": "r²SCAN", "program": "dft", "energy_above_hull_meV_per_atom": 9, "magnetic_order": "none"}, "notes_on_the_results": {"notes": ["Those differ slightly, which adds to the error of any difference between the runs, and can by itself fail a check.", "Relaxing moves the nearest atoms: 10 F by between 0.36 Å inwards and 0.29 Å outwards. That counts only the distance from the site, and the whole move is up to 0.85 Å. The distances that shorten by 0.4 Å or more, to under 3.6 Å, are 1 F–Hf from 3.89 to 3.43 Å, 1 F–F from 2.48 to 1.94 Å, 1 F–F from 2.91 to 2.05 Å, 1 F–F from 3.63 to 2.92 Å, 1 F–F from 3.63 to 3.23 Å, 1 F–F from 3.89 to 3.34 Å and 18 more, which may include new bonds. One further F atom moves by 0.9 Å.", "The crystal's gap in r²SCAN is 8.05 eV, and the vacancy leaves 2.0 empty states in it, about 1.5 eV above the valence band. Further empty levels lie down to about 0.2 eV under the conduction band, and its filled levels lie up to about 0.1 eV above the valence band.", "Many real oxides, nitrides and halides trap a hole on one or two anions beside a cation's vacancy, and a functional without exact exchange tends to spread it. So such a vacancy's empty levels may lie much deeper in the gap, and nothing here shows that it is a shallow acceptor.", "One Ba lies 8.8 Å away, about as far as the supercell reaches, yet its bond to one F, which is 6.6 Å from the defect, goes from 2.62 to 2.85 Å. So the distortion may be that of the defect and its copies together, and a lone one's may differ. A learned potential (PET-OMat) gave DFT its first guess. It also pushed the atoms around this vacancy to look for other minima, and the lowest that it reached in that way led DFT to a higher form. Four further starting structures for DFT had a new bond between two of the vacancy's anions. One of those gave the lowest form, though those anions moved apart again. Also relaxed: the same site from a pushed guess, 0.29 eV higher (its largest move is F's 0.60 Å); the same site from a starting structure with bonded anions, 0.35 eV higher (its largest move is F's 1.84 Å, its shortest new contact is F–F at 1.40 Å and its highest filled level lies about 0.4 eV above the valence band); the same site from its first guess, 0.69 eV higher (its largest move is Ba's 0.29 Å); the same site from a starting structure with bonded anions, 1.74 eV higher.", "The remaining notes are on the crystal's structure and ground state.", "The crystal lies 9 meV per atom above another structure of this formula, one built by analogy with a form of BaZrF₆, in space group P2_1/c."]}, "run_times": {"this_property": ["The learned potential PET-OMat, relaxations of a supercell with a vacancy (95 atoms, 1 defect position): 3.8 min on 16 vCPUs (AMD EPYC).", "r²SCAN relaxation in a fixed cell, 11 runs (6 k-points): from 70 s (95 atoms, 6 steps) to 11 min (95 atoms, spin-polarised, 20 steps) on 16 vCPUs (Intel Xeon), summing to 52 min.", "r²SCAN single point, 22 runs: from 40 s (95 atoms, 6 k-points, spin-polarised) to 4.8 min (95 atoms, 16 k-points, spin-polarised) on 16 vCPUs, summing to 41 min.", "r²SCAN single point, 2 runs (16 atoms): 10 s (36 k-points) and 15 s (96 k-points) on 4 vCPUs (Intel Xeon).", "r²SCAN single point, 4 runs (95 atoms, 6 k-points, spin-polarised): 12 to 19 min each on 16 vCPUs (Intel Xeon), summing to 58 min.", "Together these used 41 vCPU-hours.", "Its runs, timed or not, include those on the perfect crystal, but not any shared ones behind its element's energy."]}}